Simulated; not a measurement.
{"film": "amorphous InGaZnO₄", "defect": "an oxygen vacancy", "method": "Plane-wave PAW DFT in VASP 6.6.1, with the potentials In_d, Ga_d_GW, Zn, O and H, at 450 eV, in a periodic amorphous cell of about 72 metal atoms, made self-consistent at the one k-point (¼, ¼, ¼). Each run begins with a rough one in PBEsol, which in a charged cell gives a BRMIX warning, as it starts from neutral atoms. Every run is a single point at a structure that r²SCAN relaxed in our DFT code, in a cell that a learned potential had quenched. A defect's structure is a minimum from a search about one site. It needn't be the lowest there, nor its charge the stable one. The cell has one defect for about 100 O, and a uniform background cancels any charge. Its O are matched to the perfect film's by the least movement, which also names any vacant site, and a distance from the defect is from the nearest of that site and its H. r²SCAN and LAK are meta-GGAs, and HSE06 is a screened hybrid. A shift is a core electron's binding energy, as XPS sees it, less its element's mean in the perfect cell. An initial-state shift has no hole, and is that of the depth of r²SCAN's 1s level, for the metals too. A shift with the hole comes from the cost in total energy of taking an electron from one atom's O 1s, In 3d, Ga 2p or Zn 2p shell and out of the cell, while the valence electrons relax, without spin, and the atoms and the other core electrons are held. That cost less the 1s level's depth is set against its mean over eight O, or two atoms of that metal, drawn at random from the perfect cell, and the difference is added to the initial-state shift. A defect's cell is aligned with the perfect one on the levels of the half of the atoms that lie furthest from the defect. The atoms described are any hydroxyl's O, the nearest metal to any H on metal and, where electrons are trapped, the nearby metal or pair of metals whose spheres gain most s electrons in r²SCAN. Beside an H, those must also match the metals that hold the electrons in our DFT code. If that leaves no O or no metal, the most changed one is added, which is that within 4 Å whose 1s level the defect moves most, up or down. In, Ga and Zn count as bonded to O within 2.65, 2.35 and 2.5 Å, and to H within 2.45, 2.2 and 2.25, and H to O within 1.3.", "film's_making": "The film is modelled by 8 cubic, periodic and stoichiometric cells of 168 atoms, with no surface and no hydrogen of their own. A learned potential cooled each from a melt, at 10 K/ps from 1,900 to 700 K, at no pressure. r²SCAN relaxed the cells to zero pressure, though a cube keeps a shear stress of about 1 GPa, and aged them: it put a vacancy (neutral, and +2) or a proton at each O, or a hydride beside each metal atom, relaxed, undid that and relaxed again, and kept any form that was over 0.04 eV lower with no O–O or metal–metal bond. A wider search can still find lower ones. A sputtered or ALD film isn't made so, and its structure may differ.", "known_errors": "An initial-state shift can have the wrong sign beside a defect: in our first 450 or so defects, r²SCAN's hole added 0.4 to 1.0 eV at a hydroxyl, and took 0.3 to 1.0 eV from a metal with trapped electrons, 0.2 ± 0.1 from a hydride's metal and 0.1 ± 0.2 from an O beside a vacancy. Beside a charged defect that was alone, with no free carriers, the shifts would be roughly 0.2 eV higher for each positive charge and lower for each negative one, which can be 100% of them, and that isn't added. The few drawn atoms leave the zero of the shifts with a hole unsure by about 0.04 eV, or 8% of a shift of 0.5 eV. In five defects' cells, a cutoff of 600 eV or four k-points moved r²SCAN's shifts by at most 0.01 eV, or 2% of their mean size. Between gases, such shifts were within about 5% of those of PySCF with all electrons, though each metal had only two or three gases. No larger cell was tried, and no second code has repeated a film.", "lab_check": "Against hydroxyls' measured O 1s shifts in eight crystalline hydroxides and oxyhydroxides, r²SCAN's were 14% (0.16 eV) off on average, mostly too small, which passes our bar of 25%. LAK's and HSE06's were 12% off. In amorphous InGaZnO₄, ZnGa₂O₄ and ZnAl₂O₄, seven separations of O 1s from a metal's line, less the same in that metal's own oxide, were 92% (0.23 eV) off in r²SCAN, which misses that bar, though the sources themselves scatter by 0.1 to 0.3 eV. The shifts of metal–metal bonds in GaSe and InSe had the right sign and were 33% too small, but are too few for a test. No shift at a vacancy or a hydride was checked.", "series": "XPS shifts: oxygen vacancies in amorphous InGaZnO₄", "cell": {"name": "cell 3, site 145", "atoms_with_no_defect": "In24 Ga24 Zn24 O96", "side_Å": 12.92, "film's_density_g/cm³": 5.84}, "charge": "+2", "metals_about_the_vacant_site_in_the_perfect_film": "Ga2Zn", "atoms_within_4_Å_of_the_defect_or_described_below,_by_their_numbers_in_this_cell,_xyz_in_Å": "the vacant site: 0.00 0.00 0.00; Ga 44: -1.05 -1.94 0.75; Zn 68: -1.02 2.36 0.20; O 134: -1.80 1.25 1.52; O 78: -2.63 -1.25 -0.11; O 158: 0.67 -2.51 1.38; O 83: 0.48 0.02 2.91; Ga 32: 1.76 1.11 2.18; O 122: 0.96 2.56 1.35; O 132: -1.38 -1.32 -2.55; O 163: -2.02 1.96 -1.56; Ga 35: -1.43 0.15 3.06; Zn 64: 0.36 -2.39 -2.37; O 104: -0.85 -3.23 -0.58; O 144: 3.16 0.73 1.03; O 90: 2.80 0.13 -1.93; O 108: -1.88 -1.57 2.37; O 106: 2.02 -2.43 -1.34; In 11: -3.00 0.06 -1.82; O 80: 0.87 2.02 -2.95; Ga 29: 2.02 -3.25 0.27; Ga 45: 1.84 0.52 -3.41", "atoms": [{"line": "O 1s of atom 90", "is": "the most changed O within 4 Å", "neighbours_(and_how_many_O_each_metal_has)": "Ga at 1.80 Å (4 O), Ga at 1.92 Å (5 O), In at 2.05 Å (6 O)", "from_the_defect_Å": 3.41, "in_the_perfect_film": "Ga at 1.82 Å (4 O), Ga at 1.86 Å (4 O), In at 2.06 Å (6 O)", "moved_from_there_Å": 0.2, "initial-state_shift_in_r²SCAN_eV": -0.62, "of_which_the_change_from_the_perfect_film_eV": -0.49, "shift_with_the_hole_eV": {"r²SCAN": -0.37, "LAK": -0.38, "HSE06": -0.39}}, {"line": "Ga 2p of atom 44", "is": "the most changed metal within 4 Å", "neighbours": "O at 1.86, 1.87, 1.92 and 1.93 Å; nearest metal Zn at 2.98 Å", "from_the_defect_Å": 2.33, "in_the_perfect_film": "O at 1.85, 1.91, 1.91, 2.05 and 2.12 Å; nearest metal Ga at 3.12 Å", "moved_from_there_Å": 0.47, "initial-state_shift_in_r²SCAN_eV": 0.78, "of_which_the_change_from_the_perfect_film_eV": 0.82, "shift_with_the_hole_eV": {"r²SCAN": 0.7, "LAK": 0.71, "HSE06": 0.77}}], "other_atoms_within_4_Å": {"columns": "the atom (and its neighbours), its distance from the defect in Å, its initial-state shift in r²SCAN, and the change in that from the perfect film, in eV", "rows": ["Zn 68 (4 O, was 5 O) 2.58 0.47 0.42", "O 134 (Ga2Zn, was InGa2Zn) 2.67 -0.10 -0.03", "O 78 (In3Ga) 2.92 0.17 0.25", "O 158 (Ga3) 2.94 0.56 0.42", "O 83 (Ga2Zn) 2.95 0.17 0.10", "Ga 32 (4 O) 3.01 -0.02 0.08", "O 122 (InGaZn2) 3.05 0.37 0.33", "O 132 (In2Zn2) 3.19 -0.51 0.00", "O 163 (InGaZn2) 3.22 0.76 -0.03", "Ga 35 (5 O) 3.38 0.20 0.06", "Zn 64 (5 O) 3.39 -0.20 -0.21", "O 104 (InGaZn2) 3.39 0.01 0.05", "O 144 (In2GaZn) 3.40 -0.22 -0.29", "O 108 (InGa2) 3.41 0.05 0.13", "O 106 (Ga2Zn) 3.44 -0.13 -0.26", "In 11 (6 O) 3.51 0.07 -0.02", "O 80 (GaZn2) 3.68 0.26 -0.12", "Ga 29 (4 O) 3.83 0.37 -0.03", "Ga 45 (4 O) 3.91 -0.41 -0.34"]}, "initial-state_shifts_in_r²SCAN_of_the_cell's_95_O": {"mean_change_from_the_perfect_film_of_the_13_within_4_Å_eV": 0.01, "greatest_eV": {"here": 1.03, "at_the_same_sites_in_the_perfect_film": 1.0}, "number_over_+0.8_eV": {"here": 3, "at_the_same_sites_in_the_perfect_film": 2}}, "rough_addition_to_the_shifts_beside_the_defect_if_it_were_alone,_with_no_background_or_free_carriers,_as_a_point_charge_in_the_film's_calculated_static_permittivity_eV": 0.4, "mean_seconds_for_one_hole_on_16_vCPUs,_with_the_last_two_starting_from_r²SCAN's_orbitals": {"the start in PBEsol": 396, "r²SCAN": 522, "LAK": 484, "HSE06": 3148}, "run_times": ["r²SCAN ground state, with core levels and field gradients, in VASP, 2 runs (167 to 168 atoms): 440 to 723 s each on 16 vCPUs (AMD EPYC).", "single points with a core hole in r²SCAN, then LAK, then HSE06, in VASP, 2 runs (167 atoms): 3,058 to 6,046 s each on 16 vCPUs (AMD EPYC, Intel Xeon).", "LAK ground state, with core levels and field gradients, in VASP (167 atoms): 551 s on 16 vCPUs (Intel Xeon).", "HSE06 ground state, with core levels and field gradients, in VASP (167 atoms): 3,380 s on 16 vCPUs (Intel Xeon)."]}